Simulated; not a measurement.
{"formula": "K4SnTe2Se2", "space_group": "Pnma", "property": "band gap under pressure", "method": {"name": "r²SCAN+rVV10, from cells of slightly less and more volume with the shape and atoms relaxed, at 0 K", "program": "dft", "known_error": "In our tests of r²SCAN on nine mostly stiff crystals without moments, the gap's dE/d ln V was on average 1.0 eV from the measured one and its dE/dP 7 meV per GPa, though a soft crystal's error per GPa can be many times that."}, "notes": ["The slopes leave out spin–orbit coupling, which can change them.", "The remaining notes are on the crystal's structure and ground state.", "The gap in r²SCAN+rVV10 is typically 20 to 30% too narrow, by our tests.", "With spin–orbit coupling a gap in r²SCAN+rVV10 is usually too narrow, so it needn't be nearer the real one than the gap without."], "caution": "Some of these results are doubtful; see the notes after them.", "structure": {"cell": {"a": 14.754, "b": 10.618, "c": 8.433}, "sites": [["K", "4a", 0, 0, 0], ["K", "4c", 0.0671, 0.25, 0.4777], ["K", "8d", 0.2283, 0.5349, 0.6446], ["Sn", "4c", 0.3389, 0.25, 0.7643], ["Te", "4c", 0.1618, 0.25, 0.877], ["Te", "4c", 0.3325, 0.25, 0.4356], ["Se", "8d", 0.0822, 0.5536, 0.3564]], "relaxed_in": "r²SCAN+rVV10", "starting_structure": "a calculated one from the Materials Project"}, "values": {"gap_slope_with_pressure_meV_per_GPa": -37.8, "gap_slope_with_log_volume_eV": 0.55, "least_direct_gap_slope_with_log_volume_eV": 0.55, "hydrostatic_bulk_modulus_GPa": 14.5}, "ground_state": {"method": "r²SCAN+rVV10", "program": "dft", "energy_above_hull_meV_per_atom": 0, "band_gap_eV": 1.95, "band_gap_with_spin_orbit_eV": 1.84, "magnetic_order": "none"}, "notes_on_the_results": {"notes": ["With 2% less and more volume (steps of 0.02 in ln V), and the shape and atoms relaxed, the pressure changes by +0.30 and −0.28 GPa, which is a bulk modulus of 14.5 GPa. Each 1% of volume changes a by 0.63%, b by 0.12% and c by 0.24%.", "The r²SCAN+rVV10 gap changes by −12 meV when squeezed and by +10 meV when stretched, so dE/d ln V is 0.55 eV and dE/dP is −37.8 meV per GPa.", "The gap stays direct, so the least direct gap has nearly the same slope.", "A slope of under 1 eV in the volume is within the method's error, so even its sign is unsure.", "The remaining notes are on the crystal's structure and ground state.", "The ground state's band edges weren't searched for again with spin–orbit coupling, so its gap with that may be too wide."]}, "run_times": {"this_property": ["r²SCAN+rVV10 relaxation in a fixed cell, 8 runs (36 atoms, 36 k-points): from 14 s (1 step) to 2.6 min (5 steps) on 16 vCPUs, summing to 12 min.", "r²SCAN+rVV10 single point with band energies, 3 runs (36 atoms, 8 k-points, bands at 32 k-points): 19 to 83 s each on 16 vCPUs, summing to 2.6 min.", "Together these used 3.8 vCPU-hours."]}}